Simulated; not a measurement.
{"formula": "C20H12CuN2O4", "space_group": "C2/c", "property": "relaxed structure and formation energy", "method": {"name": "r²SCAN+rVV10", "program": "dft", "known_error": "On molecular and organic crystals with hydrogen in our tests, none with a Hubbard U, it put 14 formation energies 0.1 eV per atom below their measured enthalpies, and made volumes 5% too small, on average. Its competing phases and elements may have used any of our builds. Put on one zero, their energies agreed within 0.13 meV per atom in nine of ten, but about one magnetic run in fifty ended in another state."}, "notes": ["The hull is built from a list of measured and predicted phases of these elements, in the same method. Most of those were relaxed by a learned potential and then loosely by DFT, which in a few left the potential's cell as it was.", "In our tests the cohesive energies of 22 transition metals missed by 0.4 eV per atom on average, and a compound carries its elements' errors in proportion.", "The formation energy leaves out zero-point energy, which matters with so much hydrogen.", "An organic compound can lie far above the hull and still keep, since its bonds change only over high barriers.", "The groups are judged by their atoms' distances, and leave out bonds to metals.", "A label such as H1 counts that element's sites, in the structure's order.", "The formation energy is relative to N₂ molecules, H₂ molecules, fcc Cu, graphite and O₂ molecules.", "Our list of phases has no other structure of this formula, so none was compared.", "r²SCAN binds monovalent Cu in oxides too weakly against divalent Cu and the metal, by about 0.1 eV for each Cu atom in our test against measurement. So it makes Cu₂O unstable against CuO and Cu, though the real one is stable.", "Without a U, the gap in r²SCAN+rVV10 of a compound with moments on an open d shell can be several times too narrow.", "r²SCAN+rVV10 can choose the wrong magnetic order, or give one to a crystal that really has none."], "caution": "Some of these results are doubtful; see the notes after them.", "values": {"formation_energy_eV_per_atom": -0.179, "energy_above_hull_meV_per_atom": 211, "cohesive_energy_eV_per_atom": 5.5, "band_gap_eV": 1.81, "gap_is_direct": false, "least_direct_gap_eV": 1.97, "density_g_per_cm3": 1.77, "volume_Å3_per_atom": 9.82, "magnetic_order": "ferromagnetic", "kind_of_order_is_decided_in_this_method": false, "net_moment_μB_per_formula_unit": 1.0, "covalent_groups_of_non_metals_per_formula_unit": {"C12H8N2": 1, "C8H4O4": 1}, "dimensions_of_bonding": 1, "is_polar": false, "nearest_neighbours_Å": {"H–C": 1.08, "C–O": 1.24, "N–C": 1.33, "C–C": 1.36, "Cu–O": 1.93}, "neighbours": {"N": "2 C at 1.33 and 1.35 Å (119° apart) and 1 Cu at 2.01 Å", "H1, H2, H3, H4, H5 and H6": "1 C at 1.08 to 1.09 Å", "Cu": "4 O (2 at 1.93 and 2 at 2.69 Å) and 2 N at 2.01 Å [CuO₂N₂ square, angles 82 to 95°]", "C1": "1 N at 1.35 Å and 2 C at 1.41 and 1.42 Å", "C2, C5, C7, C8 and C10": "1 H at 1.08 to 1.09 Å and 2 C at 1.36 to 1.43 Å (C–C–C 119 to 121°)", "C3 and C9": "3 C at 1.39 to 1.50 Å", "C4": "1 H at 1.08 Å, 1 N at 1.33 Å and 1 C at 1.40 Å (N–C–C 122°)", "C6": "2 O at 1.24 and 1.29 Å (124° apart) and 1 C at 1.50 Å", "O1": "1 C at 1.29 Å and 1 Cu at 1.93 Å (C–O–Cu 107°)", "O2": "1 C at 1.24 Å and 1 Cu at 2.69 Å (C–O–Cu 73°)"}, "shortest_distances_of_other_pairs_Å": {"Cu–C": 2.62}, "lowest_mixture_of_other_formulas": [{"formula": "C", "share_of_atoms": 0.5}, {"formula": "(NH4)2CO3·H2O", "space_group": "Pnma", "share_of_atoms": 0.218, "formation_energy_eV_per_atom": -0.855, "structure_is_from": "OQMD"}, {"formula": "NH3·H2O", "space_group": "Pbca", "share_of_atoms": 0.179, "formation_energy_eV_per_atom": -0.675}, {"formula": "H2O", "space_group": "R-3", "share_of_atoms": 0.077, "formation_energy_eV_per_atom": -1.067, "structure_is_from": "the Materials Project"}, {"formula": "Cu", "share_of_atoms": 0.026}], "energy_above_that_mixture_meV_per_atom": 211}, "structure": {"cell": {"a": 15.096, "b": 9.974, "c": 10.18, "beta": 90.99}, "sites": [["N", "8f", 0.0538, 0.2002, 0.3535], ["H", "8f", 0.0526, 0.3398, 0.8429], ["H", "8f", 0.1229, 0.0975, 0.4982], ["H", "8f", 0.1106, 0.1535, 0.0814], ["H", "8f", 0.1485, 0.5267, 0.5068], ["H", "8f", 0.1875, 0.3014, 0.5991], ["H", "8f", 0.2117, 0.2814, 0.2336], ["Cu", "4e", 0, 0.0486, 0.25], ["C", "8f", 0.03, 0.3215, 0.3047], ["C", "8f", 0.0297, 0.4339, 0.8011], ["C", "8f", 0.0612, 0.4435, 0.3572], ["C", "8f", 0.108, 0.1953, 0.4573], ["C", "8f", 0.1214, 0.4355, 0.4641], ["C", "8f", 0.1337, 0.1018, 0.8245], ["C", "8f", 0.1436, 0.3117, 0.5144], ["C", "8f", 0.1713, 0.1975, 0.0467], ["C", "8f", 0.1932, 0.1803, 0.9151], ["C", "8f", 0.2278, 0.2668, 0.1312], ["O", "8f", 0.0544, 0.9171, 0.3652], ["O", "8f", 0.1621, 0.0571, 0.7197]], "relaxed_in": "r²SCAN+rVV10", "before_relaxation": {"source": "a measured one from the Crystallography Open Database", "space_group": "C2/c", "cell": {"a": 15.286, "b": 10.143, "c": 10.49, "beta": 93.77}, "sites": [["N", "8f", 0.0524, 0.2014, 0.3541], ["H", "8f", 0.0506, 0.3589, 0.8348], ["H", "8f", 0.1202, 0.1174, 0.4949], ["H", "8f", 0.1224, 0.1623, 0.0699], ["H", "8f", 0.1431, 0.5082, 0.5035], ["H", "8f", 0.1791, 0.3058, 0.5888], ["H", "8f", 0.2155, 0.2809, 0.2095], ["Cu", "4e", 0, 0.0503, 0.25], ["C", "8f", 0.0295, 0.3216, 0.3055], ["C", "8f", 0.0297, 0.4385, 0.8014], ["C", "8f", 0.0607, 0.4411, 0.3587], ["C", "8f", 0.1057, 0.1983, 0.4588], ["C", "8f", 0.1194, 0.4324, 0.4664], ["C", "8f", 0.1341, 0.0982, 0.8271], ["C", "8f", 0.1411, 0.3121, 0.5167], ["C", "8f", 0.1738, 0.1975, 0.0415], ["C", "8f", 0.1936, 0.1783, 0.9162], ["C", "8f", 0.2296, 0.2687, 0.1255], ["O", "8f", 0.0564, 0.922, 0.3638], ["O", "8f", 0.16, 0.055, 0.7272]]}}, "measured": ["Measured at an unlisted temperature: a = 15.286 Å, b = 10.143 Å, c = 10.490 Å and β = 93.77° (Marsh, Acta Crystallographica B, 2004; COD 2102412). The relaxed volume is 5.6% smaller. In the measured cell, the relaxed fractional coordinates put every atom but H within 0.09 Å of its measured place, and every H within 0.27 Å. A measured place of H is often rough, above all where it was found with X-rays, which hardly see H and put it too near the atom that it is bonded to."], "notes_on_the_results": {"notes": ["DFT reaches this structure both by itself and after a learned potential has taken the relaxation's first steps. No distortion of lower symmetry was looked for, except any that an order of spins or orbitals brings, so the crystal may be unstable against one.", "The lowest orders that were compared lie within 1 meV per magnetic atom of each other, so in this method the crystal would order only below about 10 K, if at all, unless other pairs of spins couple more strongly.", "Its volume ends 6% smaller than in the measured structure from which it began. The calculation leaves out thermal and zero-point expansion.", "The strongest bonds, judged by their lengths, form chains, and the shortest contact between those is H–O at 2.36 Å. Between atoms other than H it is C–O at 3.09 Å.", "The magnetic order is undecided, since the lowest states are too close to rank with confidence.", "The band gap runs from the top of the valence bands at a point near k = (0, 0.66, 0) in the majority spin to the bottom of the conduction bands at Γ in the other. The least direct gap within one spin lies at a point near k = (0.5, 0, −0.44). Here k is in the reciprocal axes of the conventional cell."]}, "run_times": {"relaxation_and_ground_state": ["The learned potential PET-MAD, first guess at the structure, which DFT may not use (78 atoms): 43 s on 4 vCPUs (AMD EPYC).", "r²SCAN+rVV10 single point, 15 runs: from 6 s (78 atoms, 8 k-points, light settings) to 29 s (156 atoms, 4 k-points, spin-polarised, light settings) on 16 vCPUs, summing to 4.5 min.", "r²SCAN+rVV10 relaxation, 5 runs (78 atoms, spin-polarised): from 17 s (18 k-points, 2 steps) to 1.7 min (48 k-points, 2 steps) on 16 vCPUs, summing to 4.7 min.", "r²SCAN+rVV10 single point with band energies, 2 runs (78 atoms, 48 k-points, spin-polarised): 36 s (bands at 24 k-points) and 66 s (bands at 51 k-points) on 16 vCPUs (AMD EPYC).", "Together these used 3.0 vCPU-hours."]}}